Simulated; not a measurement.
{"material": "NiAl(110) on HfO₂(111) (baddeleyite structure)", "family": "metal films on oxides and halides", "design": {"metal": "NiAl(110)", "substrate": "HfO2(111)"}, "interface": "NiAl(110) on HfO₂(111) (baddeleyite structure)", "metal_structure": "caesium chloride", "model": "A clean film on a clean face, at 0 K. It is strained to a common cell with at least six of its atoms to a layer, and never to a smaller one or a multiple of that, even where the two lattices match, so it usually meets the face at many different sites. The work of adhesion is the work to part them, or twice the metal's surface energy if that is less. The contact angle follows from it by the Young–Dupré equation.", "method": "r²SCAN+rVV10 with PAW at 450 eV, in the DFT code. The learned potential PET-MAD searched for the face's reconstruction and the film's placing, and DFT relaxed the lowest that it found, with the ceramic's lower half held and the film's outer layers rigid. There is no dipole correction. Each material's crystal and surface energy, and an insulator's band edges, were calculated once beforehand, and aren't among this design's timed runs.", "check_against_measurements": {"summary": "The work of adhesion was compared with published wetting, mostly read at second hand (Harding 1970, Ogino 1973, Li 1992, Gladkikh 2015, and others). Nearly all is of liquid drops, whose works were divided by 0.78, the median ratio of the liquids' measured tensions to the calculated surface energies. On 46 pairs, changes were 0.73 J/m² off, against 0.84 for predicting none, but changes of substrate alone were no better than predicting none, and Fe, Co and Ni on silica came out about 1 J/m² too low. So the least change is supported only for a change of metal. A single contact angle, fitted to all pairs, does better, at 0.60. Pairs that reacted in the laboratory were left out, though some are allowed here, such as Ti on MgO. The angle was not scored, and the height and the barrier are unchecked. Three pairs that were found later, on Y₂O₃ and BaTiO₃, were missed by 0.4 to 0.6 J/m², and leave those figures nearly as they are. Only 16 of the listed crystals were compared, so the rest are unchecked, as are films of Sb, Bi and compounds.", "properties": {"work of adhesion": {"bar": "missed, with an error in a change of 0.73 J/m² where at most 0.45 was allowed, and 73% of signs right where 80% were needed", "least_change_taken_as_resolved": "0.8 J/m²"}}, "failed": {"a work of adhesion's change between two substrates": "an error in a change of 0.68 J/m², against a bar of 0.45 and 0.60 for predicting no change"}}, "warnings": ["The film is perfectly ordered, and none of its elements is let gather at a face. Its contact angle is only formal."], "work_of_adhesion_J_per_m2": 1.15, "work_to_part_J_per_m2": 1.15, "work_to_part_before_sides_relax_J_per_m2": 1.76, "work_to_part_by_PET_MAD_J_per_m2": 0.68, "given_back_as_sides_relax_J_per_m2": {"film": 0.19, "ceramic": 0.42}, "contact_angle_degrees": 115, "metal_surface_energy_J_per_m2": 2.0, "ceramic_surface_energy_mean_of_both_faces_J_per_m2": 1.7, "first_layer_above_highest_ceramic_atom_angstrom": 1.71, "first_layer_to_nearest_ceramic_atom": {"Al–O": {"least_angstrom": 1.8, "mean_angstrom": 2.25, "film_atoms": 13, "film_atoms_near_the_least": 9, "near_means_within_angstrom": 0.35}, "Al–Hf": {"least_angstrom": 2.95, "mean_angstrom": 3.19, "film_atoms": 13, "film_atoms_near_the_least": 10, "near_means_within_angstrom": 0.35}, "Ni–O": {"least_angstrom": 2.19, "mean_angstrom": 3.0, "film_atoms": 13, "film_atoms_near_the_least": 1, "near_means_within_angstrom": 0.35}, "Ni–Hf": {"least_angstrom": 3.02, "mean_angstrom": 3.33, "film_atoms": 13, "film_atoms_near_the_least": 9, "near_means_within_angstrom": 0.35}}, "in_the_top_angstrom_of_a_cell_of_the_bare_face": "4 O and 1 Hf", "area_angstrom2": 146.1, "film_principal_strains": [0.0391, -0.0632], "angle_as_laid_between_film_shortest_in_plane_bond_and_face_shortest_repeat_degrees": 17.6, "k_mesh": [4, 2, 1], "electron_barrier_with_HSE06_edges_eV": 1.67, "ceramic_HSE06_gap_on_its_mesh_eV": 5.71, "barrier_range_over_the_middle_atoms_eV": 1.07, "barrier_definition": "The bulk's HSE06 conduction edge, lined up on the electrostatic potential at the slab's middle atoms, less the slab's r²SCAN+rVV10 Fermi level. The range is the span of those atoms' line-ups. That span is between single sites of a thin, relaxed slab, and isn't the mean's error. In 173 test designs the innermost atoms alone moved the mean by at most about 0.25 eV.", "bulk_HSE06_and_r2SCAN_edges_seconds_on_16_CPUs": 60, "crystals": ["HfO₂ is indexed in P21/c, with a = 5.092 Å, b = 5.184 Å, c = 5.259 Å, β = 99.3°, as DFT relaxed it.", "NiAl is indexed in Pm-3m, with a = 2.857 Å, as DFT relaxed it. It started from the Crystallography Open Database's entry 9008802, which PET-MAD relaxed first."], "structure_relaxed_by_PET_MAD": {"cell_angstrom": [[7.267, 0.0, 0.0], [-2.037, 20.106, 0.0], [0.0, 0.0, 26.853]], "elements": ["O", "O", "O", "O", "O", "O", "O", "O", "O", "O", "O", "O", "Hf", "Hf", "Hf", "Hf", "Hf", "Hf", "Hf", "Hf", "Hf", "Hf", "Hf", "Hf", "O", "O", "O", "O", "O", "O", "O", "O", "O", "O", "O", "O", "O", "O", "O", "O", "O", "O", "O", "O", "O", "O", "O", "O", "Hf", "Hf", "Hf", "Hf", "Hf", "Hf", "Hf", "Hf", "Hf", "Hf", "Hf", "Hf", "O", "O", "O", "O", "O", "O", "O", "O", "O", "O", "O", "O", "O", "O", "O", "O", "O", "O", "O", "O", "O", "O", "O", "O", "Hf", "Hf", "Hf", "Hf", "Hf", "Hf", "Hf", "Hf", "Hf", "Hf", "Hf", "Hf", "O", "O", "O", "O", "O", "O", "O", "O", "O", "O", "O", "O", "Al", "Al", "Al", "Al", "Al", "Al", "Al", "Al", "Al", "Al", "Al", "Al", "Al", "Ni", "Ni", "Ni", "Ni", "Ni", "Ni", "Ni", "Ni", "Ni", "Ni", "Ni", "Ni", "Ni", "Al", "Al", "Al", "Al", "Al", "Al", "Al", "Al", "Al", "Al", "Al", "Al", "Al", "Ni", "Ni", "Ni", "Ni", "Ni", "Ni", "Ni", "Ni", "Ni", "Ni", "Ni", "Ni", "Ni", "Al", "Al", "Al", "Al", "Al", "Al", "Al", "Al", "Al", "Al", "Al", "Al", "Al", "Ni", "Ni", "Ni", "Ni", "Ni", "Ni", "Ni", "Ni", "Ni", "Ni", "Ni", "Ni", "Ni", "Al", "Al", "Al", "Al", "Al", "Al", "Al", "Al", "Al", "Al", "Al", "Al", "Al", "Ni", "Ni", "Ni", "Ni", "Ni", "Ni", "Ni", "Ni", "Ni", "Ni", "Ni", "Ni", "Ni"], "positions_angstrom": [[3.306, 3.54, 5.5], [0.205, 10.242, 5.5], [4.37, 16.944, 5.5], [6.206, 2.864, 5.762], [3.104, 9.566, 5.762], [0.003, 16.268, 5.762], [1.013, 5.406, 5.832], [5.178, 12.108, 5.832], [2.077, 18.809, 5.832], [4.812, 6.222, 6.024], [1.711, 12.924, 6.024], [-1.39, 19.626, 6.024], [2.962, 5.24, 6.432], [-0.14, 11.941, 6.432], [4.026, 18.643, 6.432], [6.527, 4.831, 6.506], [3.426, 11.533, 6.506], [0.325, 18.235, 6.506], [4.325, 2.302, 6.684], [1.224, 9.004, 6.684], [5.389, 15.706, 6.684], [0.366, 1.568, 6.77], [4.532, 8.27, 6.77], [1.431, 14.972, 6.77], [5.73, 0.674, 7.08], [2.629, 7.376, 7.08], [-0.473, 14.078, 7.08], [2.417, 1.566, 7.152], [-0.684, 8.268, 7.152], [3.481, 14.97, 7.152], [4.611, 4.088, 7.614], [1.51, 10.79, 7.614], [-1.591, 17.492, 7.614], [0.294, 3.426, 7.744], [4.459, 10.128, 7.744], [1.358, 16.83, 7.744], [-0.493, 5.786, 8.302], [3.672, 12.488, 8.302], [0.571, 19.19, 8.302], [2.439, 5.121, 8.471], [-0.662, 11.823, 8.471], [3.503, 18.525, 8.471], [0.431, 0.906, 8.705], [4.596, 7.608, 8.705], [1.495, 14.31, 8.705], [4.34, 1.838, 8.887], [1.239, 8.54, 8.887], [5.405, 15.242, 8.887], [2.438, 0.87, 9.251], [-0.664, 7.572, 9.251], [3.502, 14.274, 9.251], [5.83, 0.379, 9.336], [2.729, 7.081, 9.336], [-0.372, 13.783, 9.336], [0.58, 4.411, 9.484], [4.746, 11.113, 9.484], [1.645, 17.815, 9.484], [4.007, 3.921, 9.591], [0.902, 10.63, 9.616], [5.036, 17.332, 9.581], [2.153, 2.962, 9.969], [6.305, 9.678, 10.003], [3.174, 16.361, 9.956], [6.005, 3.836, 10.139], [2.902, 10.598, 10.191], [-0.244, 17.281, 10.128], [0.93, 6.343, 10.352], [4.988, 13.071, 10.362], [1.935, 19.765, 10.353], [3.882, 5.727, 10.505], [0.572, 12.368, 10.648], [4.821, 19.094, 10.573], [6.159, 1.344, 11.149], [3.111, 8.048, 11.186], [-0.051, 14.769, 11.117], [1.834, 0.764, 11.277], [6.135, 7.475, 11.318], [2.799, 14.173, 11.268], [4.049, 3.201, 11.711], [0.982, 9.837, 11.696], [5.02, 16.558, 11.708], [0.719, 4.084, 11.729], [4.876, 10.813, 11.822], [1.711, 17.523, 11.73], [6.07, 3.169, 12.1], [2.984, 9.855, 12.15], [-0.242, 16.607, 12.08], [2.183, 2.62, 12.167], [6.386, 9.328, 12.212], [3.129, 16.047, 12.153], [5.167, 20.06, 12.366], [4.248, 6.616, 12.318], [0.899, 13.394, 12.414], [0.392, 6.116, 12.353], [4.296, 12.902, 12.312], [1.296, 19.56, 12.328], [5.813, 5.256, 12.554], [2.532, 11.957, 12.648], [-0.536, 18.66, 12.554], [2.458, 5.85, 12.925], [-1.053, 13.052, 13.073], [3.301, 19.472, 12.974], [0.314, 1.949, 13.096], [4.64, 8.545, 13.141], [1.196, 15.433, 13.143], [3.077, 1.16, 13.404], [0.21, 7.785, 13.517], [3.894, 14.593, 13.422], [3.312, 19.216, 14.82], [3.358, 14.616, 15.159], [5.708, 17.716, 15.18], [2.935, 9.925, 15.354], [5.878, 13.066, 14.952], [0.944, 16.108, 14.946], [2.697, 5.328, 14.707], [5.146, 8.428, 15.002], [0.737, 11.5, 15.266], [2.84, 0.705, 15.161], [5.224, 3.764, 15.268], [0.356, 6.89, 15.222], [0.371, 2.236, 14.955], [0.91, 18.44, 15.368], [0.922, 13.79, 15.467], [3.246, 16.973, 15.436], [0.413, 9.236, 15.214], [3.23, 12.251, 15.361], [5.817, 15.418, 15.423], [0.4, 4.571, 15.356], [2.911, 7.564, 15.506], [5.471, 10.753, 15.382], [0.392, -0.089, 15.454], [2.736, 3.118, 15.416], [5.12, 6.102, 15.405], [5.348, 1.432, 15.471], [2.024, 17.708, 17.344], [2.015, 13.052, 17.348], [4.468, 16.162, 17.314], [1.696, 8.431, 17.301], [4.319, 11.516, 17.329], [-0.386, 14.621, 17.326], [1.649, 3.802, 17.337], [4.136, 6.87, 17.371], [-0.587, 9.979, 17.289], [-0.368, 19.252, 17.31], [4.07, 2.244, 17.306], [6.511, 5.336, 17.304], [6.506, 0.697, 17.358], [4.103, -0.081, 17.234], [2.028, 15.386, 17.243], [4.438, 18.485, 17.311], [1.86, 10.749, 17.38], [4.488, 13.838, 17.194], [-0.371, 16.951, 17.327], [1.7, 6.097, 17.27], [4.221, 9.19, 17.322], [-0.508, 12.298, 17.329], [1.65, 1.476, 17.236], [4.088, 4.555, 17.336], [6.532, 7.668, 17.238], [6.543, 3.016, 17.311], [3.235, 19.258, 19.333], [3.146, 14.618, 19.333], [5.628, 17.711, 19.333], [3.057, 9.978, 19.333], [5.539, 13.071, 19.333], [0.754, 16.164, 19.333], [2.968, 5.338, 19.333], [5.45, 8.431, 19.333], [0.665, 11.524, 19.333], [2.88, 0.698, 19.333], [5.361, 3.792, 19.333], [0.576, 6.885, 19.333], [0.487, 2.245, 19.333], [0.798, 18.484, 19.333], [0.709, 13.844, 19.333], [3.191, 16.938, 19.333], [0.62, 9.205, 19.333], [3.102, 12.298, 19.333], [5.583, 15.391, 19.333], [0.532, 4.565, 19.333], [3.013, 7.658, 19.333], [5.494, 10.751, 19.333], [0.443, -0.075, 19.333], [2.924, 3.018, 19.333], [5.406, 6.111, 19.333], [5.317, 1.472, 19.333], [1.994, 17.711, 21.353], [1.906, 13.071, 21.353], [4.387, 16.164, 21.353], [1.817, 8.431, 21.353], [4.298, 11.524, 21.353], [-0.487, 14.618, 21.353], [1.728, 3.792, 21.353], [4.209, 6.885, 21.353], [-0.576, 9.978, 21.353], [-0.398, 19.258, 21.353], [4.12, 2.245, 21.353], [6.602, 5.338, 21.353], [6.513, 0.698, 21.353], [4.076, -0.075, 21.353], [1.95, 15.391, 21.353], [4.432, 18.484, 21.353], [1.861, 10.751, 21.353], [4.343, 13.844, 21.353], [-0.442, 16.938, 21.353], [1.772, 6.111, 21.353], [4.254, 9.205, 21.353], [-0.531, 12.298, 21.353], [1.683, 1.472, 21.353], [4.165, 4.565, 21.353], [6.646, 7.658, 21.353], [6.557, 3.018, 21.353]]}, "structure_relaxed_by_DFT": {"cell_angstrom": [[7.267, 0.0, 0.0], [-2.037, 20.106, 0.0], [0.0, 0.0, 26.853]], "elements": ["O", "O", "O", "O", "O", "O", "O", "O", "O", "O", "O", "O", "Hf", "Hf", "Hf", "Hf", "Hf", "Hf", "Hf", "Hf", "Hf", "Hf", "Hf", "Hf", "O", "O", "O", "O", "O", "O", "O", "O", "O", "O", "O", "O", "O", "O", "O", "O", "O", "O", "O", "O", "O", "O", "O", "O", "Hf", "Hf", "Hf", "Hf", "Hf", "Hf", "Hf", "Hf", "Hf", "Hf", "Hf", "Hf", "O", "O", "O", "O", "O", "O", "O", "O", "O", "O", "O", "O", "O", "O", "O", "O", "O", "O", "O", "O", "O", "O", "O", "O", "Hf", "Hf", "Hf", "Hf", "Hf", "Hf", "Hf", "Hf", "Hf", "Hf", "Hf", "Hf", "O", "O", "O", "O", "O", "O", "O", "O", "O", "O", "O", "O", "Al", "Al", "Al", "Al", "Al", "Al", "Al", "Al", "Al", "Al", "Al", "Al", "Al", "Ni", "Ni", "Ni", "Ni", "Ni", "Ni", "Ni", "Ni", "Ni", "Ni", "Ni", "Ni", "Ni", "Al", "Al", "Al", "Al", "Al", "Al", "Al", "Al", "Al", "Al", "Al", "Al", "Al", "Ni", "Ni", "Ni", "Ni", "Ni", "Ni", "Ni", "Ni", "Ni", "Ni", "Ni", "Ni", "Ni", "Al", "Al", "Al", "Al", "Al", "Al", "Al", "Al", "Al", "Al", "Al", "Al", "Al", "Ni", "Ni", "Ni", "Ni", "Ni", "Ni", "Ni", "Ni", "Ni", "Ni", "Ni", "Ni", "Ni", "Al", "Al", "Al", "Al", "Al", "Al", "Al", "Al", "Al", "Al", "Al", "Al", "Al", "Ni", "Ni", "Ni", "Ni", "Ni", "Ni", "Ni", "Ni", "Ni", "Ni", "Ni", "Ni", "Ni"], "positions_angstrom": [[3.306, 3.54, 5.5], [0.205, 10.242, 5.5], [4.37, 16.944, 5.5], [6.206, 2.864, 5.762], [3.104, 9.566, 5.762], [0.003, 16.268, 5.762], [1.013, 5.406, 5.832], [5.178, 12.108, 5.832], [2.077, 18.809, 5.832], [4.812, 6.222, 6.024], [1.711, 12.924, 6.024], [-1.39, 19.626, 6.024], [2.962, 5.24, 6.432], [-0.14, 11.941, 6.432], [4.026, 18.643, 6.432], [6.527, 4.831, 6.506], [3.426, 11.533, 6.506], [0.325, 18.235, 6.506], [4.325, 2.302, 6.684], [1.224, 9.004, 6.684], [5.389, 15.706, 6.684], [0.366, 1.568, 6.77], [4.532, 8.27, 6.77], [1.431, 14.972, 6.77], [5.73, 0.674, 7.08], [2.629, 7.376, 7.08], [-0.473, 14.078, 7.08], [2.417, 1.566, 7.152], [-0.684, 8.268, 7.152], [3.481, 14.97, 7.152], [4.611, 4.088, 7.614], [1.51, 10.79, 7.614], [-1.591, 17.492, 7.614], [0.294, 3.426, 7.744], [4.459, 10.128, 7.744], [1.358, 16.83, 7.744], [-0.493, 5.786, 8.302], [3.672, 12.488, 8.302], [0.571, 19.19, 8.302], [2.439, 5.121, 8.471], [-0.662, 11.823, 8.471], [3.503, 18.525, 8.471], [0.431, 0.906, 8.705], [4.596, 7.608, 8.705], [1.495, 14.31, 8.705], [4.34, 1.838, 8.887], [1.239, 8.54, 8.887], [5.405, 15.242, 8.887], [2.438, 0.87, 9.251], [-0.664, 7.572, 9.251], [3.502, 14.274, 9.251], [5.83, 0.379, 9.336], [2.729, 7.081, 9.336], [-0.372, 13.783, 9.336], [0.58, 4.411, 9.484], [4.746, 11.113, 9.484], [1.645, 17.815, 9.484], [4.01, 3.918, 9.606], [0.909, 10.624, 9.633], [5.036, 17.327, 9.596], [2.141, 2.958, 9.94], [6.298, 9.67, 9.972], [3.165, 16.36, 9.929], [6.004, 3.831, 10.105], [2.903, 10.585, 10.15], [-0.244, 17.272, 10.098], [0.924, 6.341, 10.339], [4.986, 13.072, 10.346], [1.93, 19.763, 10.343], [3.867, 5.719, 10.492], [0.552, 12.361, 10.63], [4.807, 19.084, 10.562], [6.17, 1.346, 11.121], [3.12, 8.055, 11.157], [-0.04, 14.77, 11.086], [1.833, 0.756, 11.248], [6.132, 7.466, 11.284], [2.806, 14.173, 11.231], [4.044, 3.161, 11.662], [0.988, 9.794, 11.65], [5.02, 16.507, 11.655], [0.71, 4.064, 11.693], [4.873, 10.802, 11.775], [1.707, 17.502, 11.689], [6.06, 3.16, 12.094], [2.983, 9.858, 12.153], [-0.248, 16.59, 12.066], [2.177, 2.61, 12.157], [6.388, 9.313, 12.196], [3.127, 16.038, 12.149], [5.174, 20.058, 12.365], [4.24, 6.622, 12.313], [0.912, 13.389, 12.402], [0.378, 6.089, 12.35], [4.289, 12.875, 12.303], [1.294, 19.532, 12.336], [5.784, 5.238, 12.481], [2.5, 11.94, 12.536], [-0.557, 18.633, 12.501], [2.442, 5.853, 12.877], [-1.043, 13.046, 13.024], [3.3, 19.475, 12.936], [0.321, 1.947, 13.084], [4.652, 8.551, 13.119], [1.209, 15.427, 13.123], [3.068, 1.144, 13.362], [0.191, 7.776, 13.469], [3.867, 14.55, 13.384], [3.326, 19.256, 14.789], [3.38, 14.636, 15.118], [5.713, 17.733, 15.093], [2.908, 9.936, 15.266], [5.894, 13.105, 14.896], [0.941, 16.11, 14.925], [2.713, 5.356, 14.667], [5.134, 8.45, 14.966], [0.744, 11.499, 15.218], [2.879, 0.734, 15.122], [5.226, 3.782, 15.165], [0.391, 6.92, 15.178], [0.384, 2.242, 14.935], [0.924, 18.464, 15.304], [0.957, 13.78, 15.398], [3.251, 16.997, 15.363], [0.284, 9.268, 15.068], [3.251, 12.251, 15.32], [5.82, 15.449, 15.366], [0.412, 4.588, 15.282], [2.93, 7.579, 15.45], [5.438, 10.797, 15.319], [0.418, -0.083, 15.386], [2.756, 3.136, 15.342], [5.142, 6.111, 15.338], [5.358, 1.461, 15.419], [2.033, 17.724, 17.26], [2.037, 13.081, 17.28], [4.468, 16.178, 17.231], [1.674, 8.46, 17.195], [4.333, 11.537, 17.271], [-0.364, 14.643, 17.232], [1.663, 3.824, 17.246], [4.148, 6.888, 17.294], [-0.584, 10.001, 17.198], [-0.34, 19.278, 17.228], [4.07, 2.26, 17.223], [6.535, 5.366, 17.22], [6.527, 0.719, 17.273], [4.142, -0.064, 17.174], [2.034, 15.403, 17.164], [4.446, 18.499, 17.258], [1.888, 10.781, 17.327], [4.519, 13.86, 17.129], [-0.37, 16.983, 17.26], [1.736, 6.122, 17.21], [4.215, 9.209, 17.244], [-0.504, 12.318, 17.265], [1.652, 1.498, 17.167], [4.11, 4.569, 17.272], [6.511, 7.696, 17.154], [6.556, 3.049, 17.238], [3.244, 19.275, 19.253], [3.155, 14.635, 19.253], [5.636, 17.728, 19.253], [3.066, 9.995, 19.253], [5.547, 13.089, 19.253], [0.762, 16.182, 19.253], [2.977, 5.356, 19.253], [5.458, 8.449, 19.253], [0.673, 11.542, 19.253], [2.888, 0.716, 19.253], [5.369, 3.809, 19.253], [0.584, 6.902, 19.253], [0.495, 2.262, 19.253], [0.806, 18.502, 19.253], [0.718, 13.862, 19.253], [3.199, 16.955, 19.253], [0.629, 9.222, 19.253], [3.11, 12.315, 19.253], [5.592, 15.408, 19.253], [0.54, 4.582, 19.253], [3.021, 7.676, 19.253], [5.503, 10.769, 19.253], [0.451, -0.058, 19.253], [2.932, 3.036, 19.253], [5.414, 6.129, 19.253], [5.325, 1.489, 19.253], [2.003, 17.728, 21.273], [1.914, 13.089, 21.273], [4.395, 16.182, 21.273], [1.825, 8.449, 21.273], [4.306, 11.542, 21.273], [-0.479, 14.635, 21.273], [1.736, 3.809, 21.273], [4.218, 6.902, 21.273], [-0.568, 9.995, 21.273], [-0.39, 19.275, 21.273], [4.129, 2.262, 21.273], [6.61, 5.356, 21.273], [6.521, 0.716, 21.273], [4.084, -0.058, 21.273], [1.958, 15.408, 21.273], [4.44, 18.502, 21.273], [1.869, 10.769, 21.273], [4.351, 13.862, 21.273], [-0.434, 16.955, 21.273], [1.781, 6.129, 21.273], [4.262, 9.222, 21.273], [-0.523, 12.315, 21.273], [1.692, 1.489, 21.273], [4.173, 4.582, 21.273], [6.655, 7.676, 21.273], [6.566, 3.036, 21.273]]}, "run_times": ["search of a film's placings with PET-MAD (212 atoms): 285 s on 16 vCPUs (AMD EPYC).", "r²SCAN+rVV10 relaxation of a slab, 5 runs (104 to 212 atoms): 112 to 1,303 s each on 16 vCPUs (AMD EPYC, Intel Xeon).", "r²SCAN+rVV10 levels of a slab (212 atoms): 524 s on 16 vCPUs (Intel Xeon)."]}